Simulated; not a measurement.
{"formula": "Ba8NiPd2", "space_group": "C2/m", "property": "magnetic ground state among collinear orders", "method": {"name": "r²SCAN+rVV10", "program": "dft", "known_error": "On metals of V to Ni other than oxides and halides in our tests, it told rightly whether a magnet has a net moment or is an antiferromagnet in 82 of 96, made strong magnets' net moments 14% too large on average, and gave moments to 13 of 22 that have no magnetic order. Its competing phases and elements may have used any of our builds. Put on one zero, their energies agreed within 0.13 meV per atom in nine of ten, but about one magnetic run in fifty ended in another state."}, "notes": ["The moments are spins alone, and a site's is that within a sphere whose radius is about 0.4 of its atom's shortest bond.", "A label such as Ba2 counts that element's sites, in the structure's order.", "r²SCAN+rVV10 can give a metal moments that are too large, or that the real one lacks, and can choose the wrong order."], "caution": "Some of these results are doubtful; see the notes after them.", "values": {"magnetic_order": "ferromagnetic", "kind_of_order_is_decided_in_this_method": false, "net_moment_μB_per_formula_unit": 0.41, "magnetisation_T": 0.009, "site_moments_μB": {"Ba2": 0.04, "Ni": 0.06}, "spin_polarisation_at_fermi_level_percent": -1, "list_of_orders": [{"order": "parallel spins", "energy_meV_per_magnetic_atom": 0}, {"order": "no moments", "energy_meV_per_magnetic_atom": 141}]}, "structure": {"cell": {"a": 14.916, "b": 8.297, "c": 8.369, "beta": 88.3}, "sites": [["Ba", "4i", 0.1995, 0, 0.1135], ["Ba", "4i", 0.282, 0, 0.5943], ["Ba", "8j", 0.0326, 0.2419, 0.745], ["Ni", "2a", 0, 0, 0], ["Pd", "4i", 0.0927, 0, 0.4525]], "relaxed_in": "r²SCAN+rVV10", "starting_structure": "a calculated one from the Alexandria database"}, "ground_state": {"method": "r²SCAN+rVV10", "program": "dft", "energy_above_hull_meV_per_atom": 78}, "notes_on_the_results": {"notes": ["By their coarse meshes of k-points, the list's energies can be several meV off.", "The polarisation is averaged over about 0.1 eV, and is negative since it favours the minority spin.", "The magnetic order is undecided, since no order with opposed spins was tried. The values are for parallel spins.", "This is the lowest state found from two collinear starts. The list's distances and energies, per Ni, are from rougher runs with fewer k-points, on the structure relaxed from parallel spins. With the two compared states relaxed and with the full k-points, the best other state lies 114 meV per Ni higher. Most of the moment lies outside the spheres of the atoms that count as magnetic, so these energies aren't couplings between those atoms' spins."]}}